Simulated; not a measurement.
{"step": "Rh(C2H4)2(acac)* → Rh(CH3C(O)CHC(CH2)O)(C2H4)2* + H*", "covered_by": "H*, 16 in the cell, or 10.2 a nm²", "abbreviations": {"acac": "acetylacetonate, C5H7O2"}, "face": "Rh(111)", "about": "Part of a network of reactions for the thermal atomic layer deposition of Rh on itself. The slab was cut from the crystal at rev-vdW-DF2's lattice (a = 3.811 Å), and is 6.6 Å thick, with its lowest 50% of atoms held. In rev-vdW-DF2's tests of this slab with Cl, CO and an adatom, a finer k-mesh than the energies' moved an energy of adsorption by up to 0.01 eV (0.6%), a wider cell (where the site was the same) by 0.04 eV (2.1%), and more held layers by 0.06 eV (3.0%), where the percentages are of those energies' mean size. The clean slab has no moment in rev-vdW-DF2, but r²SCAN+rVV10 has a magnetic state that is 3 meV an atom lower, which isn't used.", "method": "Plane-wave PAW DFT in our DFT code. rev-vdW-DF2 made the structures and vibrations, from starts that learned potentials proposed, and r²SCAN+rVV10, optB88-vdW and RPBE are single points on those structures. optB88-vdW is close kin to rev-vdW-DF2, so their agreement shows little. RPBE has no dispersion, so it binds large fragments too weakly, to the slab and to each other. A star marks what is adsorbed. Energies are electronic, with no zero-point energy unless they say so. PET-MAD ran with D3 dispersion. The slab is Rh100, with its lowest 50 atoms held, in a cell of 1.57 nm² by 25 Å, with a dipole correction. Its k-mesh is 2×2 shifted for structures and 3×3 for energies, which are extrapolated from a Gaussian smearing of 0.2 eV. Each energy had a search for lower electronic states. rev-vdW-DF2's also tested for a magnet, and the other methods have spin only where it found one. In a bond or a structure the slab's atoms are marked (s) and the layer's (l), and z is from the slab's highest atom under the layer alone. Atoms count as bonded within 1.22 times the sum of their covalent radii plus 0.1 Å, and hollows of different stacking aren't told apart. Wavenumbers are with the slab held still, so by the reduced mass the stretch of a bond to one of its atoms is too low, by up to about half where that atom is much the lighter. The layer is held still too, so the stretch of a heavy atom's bond to one of its light atoms can be several times too low. The layer's copies are spectators, and whatever the equation names is added to them. Every structure has that same count, which stay whole on the slab but are arranged anew, and its energy is taken against the layer alone, as its own search arranged it, which needn't be the lowest way. What is added can squeeze the spectators into the rest of a small cell, which can cost more than on a wide face at this coverage. Only a metal atom that is added, bare or in a complex, may bond to spectators, and not if one of its ligands is their like. Any other bond to one counts as another species, and so as another step. Whether such a layer would form, or last at a process's temperature, isn't tested here. Each reactant and product is at its lowest found, in a cell of its own with the whole layer. But Rh(C2H4)2(acac)* was sought by landing the free molecule, so a lower form may lie behind a barrier. A path may pass through such a form, and the values still count from the given one.", "the_layer_alone_in_rev-vdW-DF2": {"copies_by_their_bonds": {"H to 3 Rh": 16}}, "search": "The learned potential PET-MAD began 18 scans and 40 guesses with the bonds half made, tried tops in 64 further arrangements of the spectators, and refined the lowest. DFT tried 3 of its lowest paths, and a lower one may exist. Moves between sites, of the spectators too, are taken to be faster than the step.", "known_errors": ["Against 15 barriers of small molecules on Ru, Rh, Ir and NiAl, derived from measurements (three are those of functionals that match molecular beams, one of them RPBE), the mean absolute error was 0.41 eV (46% of the mean size) in rev-vdW-DF2, 0.50 (55%) in r²SCAN+rVV10, 0.35 (39%) in optB88-vdW and 0.16 (18%) in RPBE. On average rev-vdW-DF2 put the 7 from the gas 0.56 eV (77%) too low, the 5 splittings on the surface 0.29 eV (31%) too low and the 3 recombinations 0.28 eV (22%) too high. In rev-vdW-DF2, 29 differences between them of over 0.2 eV (0.87 on average) were 58% off, and 86% had the right sign. So rev-vdW-DF2 missed our pass mark (0.2 eV and 25%, with differences under 50% off and 85% right in sign). RPBE met it. Trends between faces are barely tested. No measured case had a halogen, a precursor or a large ligand, or was on Mo or a silicide.", "In all 26 whole reactions that were checked against tabulated enthalpies (of metal halides, carbonyls and RuO₄), all four methods put the way from the gaseous precursor to the film too far uphill, by a mean 1.6 to 1.9 eV a molecule (47% to 57% of the mean size). Their spread doesn't show this error, and how it's shared among the steps is unknown.", "That check is of clean faces. Among spectators only two values were checked, water's binding among O on Ru and CO's barrier to burning among O on Rh (with 0.44 of a layer, against the measured 0.5), and the mean absolute error was 0.18 eV (20% of the mean size) in rev-vdW-DF2, 0.33 (37%) in r²SCAN+rVV10, 0.18 (21%) in optB88-vdW and 0.27 (30%) in RPBE. These are too few for a pass.", "A lower arrangement may exist. A fragment that is no step's reactant has seldom had such a start.", "Of 161 random states and tops on covered faces, a search twice as long from another seed found one lower by over 0.1 eV for 29 (18%), by 1.12 eV at most, and only a higher one for 25. It found one for 1 of the 2 that had none.", "In 14 random cases with no spin in the narrower cells, VASP's r²SCAN+rVV10 gave the saddles' heights over their two ends within 0.008 eV of this program's on average (1.0% of their mean size), and 0.04 eV at worst."], "outcome": "The top is a saddle that was converged on DFT's forces, with a negative curvature along its mode. DFT relaxations from its two sides gave the structures before and after it. Those could stop at 0.05 eV/Å, so either may be a shelf and no true minimum.", "top_above_the_reactants_eV": {"covered": {"rev-vdW-DF2": 0.51, "r²SCAN+rVV10": 0.44, "optB88-vdW": 0.61, "RPBE": 0.62, "range": "0.18 eV, 33% of their mean size (0.17 eV without RPBE)"}, "clean": {"rev-vdW-DF2": 0.45, "r²SCAN+rVV10": 0.39, "optB88-vdW": 0.54, "RPBE": 0.55}}, "top_above_the_free_molecule_eV": {"covered": {"rev-vdW-DF2": -1.61, "r²SCAN+rVV10": -2.31, "optB88-vdW": -1.56, "RPBE": 1.46, "range": "3.77 eV, 217% of their mean size (0.75 eV without RPBE)", "signs": "differ, but only by RPBE's"}, "clean": {"rev-vdW-DF2": -2.02, "r²SCAN+rVV10": -2.73, "optB88-vdW": -1.94, "RPBE": 1.02}}, "rise_of_the_top_from_the_clean_face_eV": {"rev-vdW-DF2": 0.41, "r²SCAN+rVV10": 0.42, "optB88-vdW": 0.38, "RPBE": 0.44, "range": "0.06 eV, 15% of their mean size (0.04 eV without RPBE)", "signs": "agree"}, "rates": {"about": "By transition-state theory, at kT/h over the highest in free energy of the top and the two sides, with no tunnelling, diffusion or count of equivalent paths. Where two fragments meet, a constant is per site, and is to be multiplied by both coverages. The adsorbate's atoms vibrate harmonically on a rigid slab, with imaginary modes and those under 50 cm⁻¹ raised to that, which understates the entropy of what is loosely bound. They leave out the layer's own vibrations and the entropy of its arrangements. The products apart have no energy here, so no rise to them is counted.", "°C": [200, 300, 400], "forward": {"rev-vdW-DF2_zero_point_change_to_the_top_eV": -0.16, "rev-vdW-DF2_prefactor_over_the_top_at_300_°C_per_s": "8.4e+12", "log10_rate_constant_per_s": {"rev-vdW-DF2": [9.1, 9.8, 10.3], "r²SCAN+rVV10": [9.8, 10.4, 10.9], "optB88-vdW": [8.0, 8.9, 9.6], "RPBE": [8.0, 8.9, 9.5], "range": [1.8, 1.5, 1.4], "range_without_RPBE": [1.8, 1.5, 1.3]}}, "from_the_gas": {"about": "Of an ideal gas that is trapped at every collision, and then either leaves or takes this step, on 15 sites a nm². It assumes a free way to where the path begins, which may be a ready hole in the layer, so the real chance may be orders of magnitude lower.", "collisions_per_site_and_s_at_10_Pa": [5000.0, 4600.0, 4200.0], "log10_chance_per_collision_if_the_way_in_is_free": {"rev-vdW-DF2": [0.0, 0.0, 0.0], "r²SCAN+rVV10": [0.0, 0.0, 0.0], "optB88-vdW": [0.0, 0.0, 0.0], "RPBE": [-21.7, -19.2, -17.4], "range": [21.7, 19.2, 17.4], "range_without_RPBE": [0.0, 0.0, 0.0]}}}, "in_rev-vdW-DF2": {"apart": {"Rh(C2H4)2(acac)*": "Rh to 2 Rh; C to 1 Rh (×3); O to 1 Rh (×2)", "H*": "H to 3 Rh"}, "along_the_path": {"before": {"eV_against_the_top_on_the_structures_mesh": -0.51, "parting_C14–H17_Å": 1.1, "bonded": "Rh to 2 Rh; C to 1 Rh (×3); O to 1 Rh (×2)"}, "top": {"eV_against_the_top_on_the_structures_mesh": 0.0, "parting_C14–H17_Å": 1.41, "bonded": "Rh to 1 Rh; C to 1 Rh (×4); H to 1 Rh; O to 1 Rh (×2)"}, "after": {"eV_against_the_top_on_the_structures_mesh": -0.6, "parting_C14–H17_Å": 2.45, "bonded": "Rh to 1 Rh; C to 1 Rh (×4); H to 3 Rh; O to 1 Rh (×2)"}}, "at_the_top": {"bonds_to_the_slab_Å": {"Rh1–Rh(s)": [3.1], "C14–Rh(s)": [2.27], "H17–Rh(s)": [1.76], "C18–Rh(s)": [2.21], "O19–Rh(s)": [2.15], "C20–Rh(s)": [2.15], "C22–Rh(s)": [2.3], "O27–Rh(s)": [2.16]}, "own_bonds_Å": {"Rh1–C2": 2.12, "Rh1–C5": 2.14, "C2–C5": 1.4, "Rh1–C8": 2.11, "Rh1–C11": 2.13, "C8–C11": 1.4, "C14–C18": 1.46, "Rh1–O19": 2.11, "C18–O19": 1.35, "C18–C20": 1.46, "C20–C22": 1.43, "C22–C23": 1.51, "Rh1–O27": 2.09, "C22–O27": 1.36}, "bader_charge_e": -0.24, "bader_charges_e": {"Rh1": 0.67, "C2": -0.07, "C5": -0.09, "C8": -0.07, "C11": -0.09, "C14": -0.08, "C18": 0.54, "O19": -1.03, "C20": -0.08, "C22": 0.54, "C23": 0.02, "O27": -1.03}, "work_function_eV": {"the_layer_alone": 5.46, "with_it": 4.31}, "wavenumbers_cm-1": "747i 45 61 77 82 98 114 129 145 170 184 216 231 251 255 278 291 305 333 383 390 392 406 412 424 463 486 503 540 604 664 676 716 792 803 812 859 868 897 898 912 935 959 963 982 988 991 1051 1056 1112 1176 1183 1215 1217 1225 1268 1272 1345 1396 1402 1404 1415 1417 1434 1478 1485 1491 2905 2956 2984 2985 3000 3016 3024 3031 3042 3070 3082 3088 3103 3109", "to_the_nearest_spectators_Å": ["H26–H(l) 2.28", "H6–H(l) 2.48", "H12–H(l) 2.48"], "structure_Å": "Rh1 0.00 0.00 2.78; C2 1.28 1.00 4.14; H3 1.18 0.62 5.16; H4 1.08 2.07 4.02; C5 2.07 0.34 3.20; H6 2.52 0.90 2.37; H7 2.59 -0.59 3.44; C8 -0.32 -1.43 4.30; H9 0.26 -1.23 5.20; H10 -1.40 -1.48 4.46; C11 0.26 -2.07 3.20; H12 -0.37 -2.62 2.50; H13 1.31 -2.38 3.21; C14 -1.49 4.00 2.37; H15 -0.55 4.36 2.80; H16 -2.39 4.38 2.88; H17 -1.50 4.95 1.33; C18 -1.50 2.58 2.05; O19 -0.31 1.94 2.02; C20 -2.74 1.82 2.15; H21 -3.59 2.39 2.55; C22 -2.91 0.40 2.18; C23 -4.10 -0.15 2.92; H24 -3.85 -0.19 3.99; H25 -5.00 0.48 2.79; H26 -4.33 -1.17 2.59; O27 -1.90 -0.50 2.08; Rh(s) 0.97 -0.92 -0.02; Rh(s) -1.69 3.67 0.13; Rh(s) -0.29 1.39 -0.06; Rh(s) -3.10 1.33 0.09; Rh(s) -1.70 -0.94 -0.03; H(l) -5.77 -1.74 0.93; H(l) 2.35 2.91 0.93; H(l) -1.71 -4.01 0.94"}}, "notes": ["In RPBE the reactant lies above the free molecule at this structure, so barriers and rates from that state mean little there."], "doubts": ["The barrier to getting through the layer from the gas has no estimate here, and may be what limits this step.", "Some of these results are doubtful; see the notes after them."], "notes_on_the_results": {"doubts": ["On PET-MAD 12 of 112 starts of Rh(C2H4)2(acac)* on the clean face broke up, so it may split as it lands. Its state is only the lowest that stayed whole."]}, "run_times": ["a search for a fragment's layers with the learned potential PET-MAD (137 atoms): 1,607 s on 16 vCPUs (AMD EPYC).", "anneals by molecular dynamics, and relaxations with a learned potential, and not DFT (116 atoms): 69 s on one shared H100.", "relaxations with a learned potential, and not DFT (116 atoms): 1 s on one shared H100.", "rev-vdW-DF2 relaxation of a slab in our DFT code, 4 runs (116 atoms): 57 to 90 s each on 16 vCPUs (AMD EPYC).", "rev-vdW-DF2 single point on a slab in our DFT code, with a search for lower electronic states, 4 runs (116 to 143 atoms): 55 to 1,045 s each on 16 vCPUs (AMD EPYC).", "a search for a fragment's poses with the learned potential PET-MAD (127 atoms): 2,050 s on 16 vCPUs (AMD EPYC).", "a search for a step's saddles with the learned potential PET-MAD, 2 runs (127 to 143 atoms): 1,677 to 2,067 s each on 16 vCPUs (AMD EPYC, Intel Xeon).", "a search for a fragment's poses among spectators with the learned potential PET-MAD (143 atoms): 2,295 s on 16 vCPUs (Intel Xeon).", "rev-vdW-DF2 search for a saddle and its ends in our DFT code, with the learned potential PET-MAD choosing the steps (143 atoms): 5,279 s on 16 vCPUs (Intel Xeon).", "r²SCAN+rVV10 single point on a slab in our DFT code, with a search for lower electronic states, 2 runs (116 to 143 atoms): 362 to 367 s each on 16 vCPUs (AMD EPYC).", "optB88-vdW single point on a slab in our DFT code, with a search for lower electronic states, 2 runs (116 to 143 atoms): 78 to 336 s each on 16 vCPUs (AMD EPYC, Intel Xeon).", "RPBE single point on a slab in our DFT code, with a search for lower electronic states, 2 runs (116 to 143 atoms): 70 to 212 s each on 16 vCPUs (AMD EPYC, Intel Xeon).", "rev-vdW-DF2 force constants of an adsorbate by finite differences in our DFT code, 5 runs (143 atoms): 1,050 to 2,584 s each on 16 vCPUs (AMD EPYC, Intel Xeon)."]}